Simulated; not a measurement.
{"material": "amorphous SiO₂/largely crystalline HfO₂ with an oxide layer of 50% Lu and 50% Yb", "family": "dipole layers between amorphous silica and largely crystalline hafnia", "design": {"dopant": "Lu", "codopant": "Yb", "share": 50}, "added_cations_1e14_per_cm2": {"Lu": 3.63, "Yb": 3.63}, "method": "Learned potentials made this structure. NEP89 quenched the two films, and PET-MAD relaxed them, and then, with every mass set to 25 u, melted the middle of the stack at 5000 K, held it at 3200 K for 4.5 ps, cooled it to 1400 K in 9 ps and then to 100 K, and relaxed it. r²SCAN in VASP at 420 eV (PAW, Γ point, dipole correction) then relaxed it for up to 12 steps, towards 0.12 eV/Å. Atoms tagged 0 stayed where the potentials put them, and those tagged 2 moved as one body. A threshold shift is the vacuum step of a blank, which is the same stack with a layer of HfO₂, less this stack's. The learned potential is poor for open 4f shells, so it melted Lu in place of Yb, and only the DFT relaxation tells the two apart. There Yb is trivalent, with its 4f electrons held in the core, so their levels are left out of the gap. Our DFT code has no PAW file of Eu, Gd or Yb with 4f in the core, so VASP calculated these cells. The undoped ones are our DFT code's.", "check_against_measurements": "This method missed its check: for six elements, differences between mean shifts were 0.32 V off, where 0.25 was allowed and predicting no change gives 0.44. That supports a large change's direction, and not its size. The other quantities are unchecked. No measured shift was compared for Lu. No measured shift was compared for Yb.", "limits": "There is no silicon channel, gate metal or fixed charge, and the layer was put at the interface by hand. The potentials have no explicit long-range electrostatics. PET-MAD's energies favour large dipoles more than r²SCAN's do, so it probably exaggerates differences between layers. The slab's free faces can set its gap. The melt's height is fixed by an assumed volume for each oxide, which the added thickness mostly repeats.", "note": "This is one small glass. Its step scatters from glass to glass by 0.6 to 1.2 V, depending on the layer, so only the mean of many is a prediction. A state's shares are of its weight inside VASP's PAW spheres, and another division would give other shares.", "zero_of_the_shifts": "The blank only adds HfO₂ to HfO₂, which should shift nothing, yet its vacuum step lies 0.26 ± 0.05 V from that of the stack with no layer, for an unknown cause. So the zero of these shifts is unsure by about that much, and those from the blank were mostly more negative than the measured ones.", "threshold_shift_of_all_cells_V": {"mean": -0.288, "standard_error": 0.083, "cells": 128, "mean_from_the_stack_with_no_layer": -0.023}, "r2SCAN": {"vacuum_step_hafnia_less_silica_eV": 0.151, "slab_gap_eV": 3.823, "highest_filled_state_shares": {"O": 0.92, "Si": 0.0, "Hf": 0.07, "Yb": 0.0, "Lu": 0.0}, "lowest_empty_state_shares": {"O": 0.48, "Si": 0.37, "Hf": 0.01, "Yb": 0.1, "Lu": 0.04}, "threshold_shift_V": -1.7, "largest_force_left_eV_per_angstrom": 0.709, "dopants": {"Lu": {"effective_coordination_number": 5.32, "oxygen_bond_angstrom": 2.179, "share_of_its_oxygens_on_Si": 0.5, "share_of_its_oxygens_on_Hf": 0.5}, "Yb": {"effective_coordination_number": 5.11, "oxygen_bond_angstrom": 2.208, "share_of_its_oxygens_on_Si": 0.63, "share_of_its_oxygens_on_Hf": 0.42}}, "Si_O_Si_bridges": 39, "oxygens_on_one_Si": 18, "O_O_bonds": 0}, "structure_from_the_learned_potentials": {"cell_angstrom": [10.5, 10.5, 29.0], "elements": "O O Si O O O O O O O Si O O O Si Si O O Si Si O O Si Si O O Si O Si Si O Si Si Si Si Si O Si Si O Si O Si O O O O O Si O O O O O O Si O O O O O O O Si O O Si O O O O O Hf O O Hf O O O O O Hf Hf Hf O Hf O O O O Hf O O O Hf O O Hf Hf O O O O O O O Hf O O O Hf Hf Hf O O O O O O O O Hf O O O Hf Hf Hf O Hf O Hf O O Hf O O O O Hf Hf Hf O O Yb Lu Lu O Lu O O Yb O O O O Yb O O O Yb O O Lu", "tags": "01011101001011010000100101111100011100000000010100001111011111011111100021121221221111222221221111221121121221112112212122112112122221121122122111111111111111111111", "positions_angstrom": [[8.918, 8.432, 8.267], [4.494, 2.894, 15.664], [9.775, 1.052, 7.034], [8.023, 10.162, 10.058], [10.244, 8.632, 10.476], [3.411, 9.851, 9.721], [4.837, 8.443, 7.865], [9.313, 6.576, 12.961], [6.283, 1.078, 8.481], [0.777, 1.049, 6.446], [5.614, 6.667, 14.243], [5.702, 6.305, 5.437], [0.737, 0.413, 11.027], [3.481, 9.749, 12.121], [7.134, 6.383, 6.309], [5.804, 3.923, 15.569], [3.78, 4.45, 5.182], [2.109, 9.531, 5.321], [1.842, 8.138, 6.163], [5.511, 2.351, 7.835], [6.232, 0.706, 17.317], [2.535, 3.349, 7.136], [4.111, 5.93, 5.833], [8.765, 3.396, 10.309], [6.579, 3.515, 7.613], [4.204, 7.324, 13.741], [0.427, 1.398, 9.827], [5.703, 5.026, 14.374], [8.138, 7.656, 12.505], [8.786, 8.701, 9.876], [4.159, 5.885, 7.457], [8.142, 3.76, 7.335], [2.794, 3.078, 8.705], [8.434, 2.735, 14.481], [9.21, 6.69, 17.01], [9.603, 4.984, 12.774], [8.94, 2.442, 6.734], [2.239, 0.499, 6.019], [9.228, 8.556, 6.677], [8.087, 7.658, 5.907], [5.133, 6.892, 8.3], [8.111, 5.044, 6.31], [3.501, 2.99, 5.871], [4.367, 2.756, 8.904], [4.866, 2.257, 6.361], [10.279, 2.74, 10.541], [2.849, 6.98, 5.514], [2.416, 6.793, 10.897], [3.508, 9.333, 8.195], [3.264, 0.193, 7.301], [6.653, 6.576, 7.851], [2.259, 8.384, 7.732], [4.702, 6.32, 9.791], [0.709, 4.815, 12.686], [2.064, 8.263, 15.679], [4.028, 0.307, 11.048], [0.204, 7.961, 6.219], [2.552, 4.412, 9.623], [7.648, 2.218, 10.422], [6.787, 7.178, 13.26], [2.851, 0.799, 15.075], [8.539, 7.981, 16.289], [8.663, 4.085, 8.846], [6.905, 0.823, 9.979], [3.407, 1.73, 11.331], [7.891, 7.723, 10.881], [3.384, 5.577, 10.508], [1.796, 1.939, 9.189], [8.745, 4.512, 11.458], [9.102, 10.183, 6.424], [2.8, 1.732, 5.089], [9.939, 0.973, 8.653], [10.349, 8.057, 23.485], [3.19, 5.973, 17.885], [1.433, 8.087, 13.128], [6.849, 2.81, 23.487], [5.139, 0.345, 20.234], [1.602, 4.103, 23.859], [3.349, 1.334, 22.097], [10.127, 7.072, 18.296], [10.348, 9.309, 21.901], [3.349, 2.808, 23.485], [6.888, 8.019, 20.15], [1.692, 1.683, 18.722], [8.398, 5.282, 17.352], [0.191, 7.459, 20.09], [8.599, 1.664, 23.911], [3.349, 6.585, 22.099], [6.85, 6.584, 22.099], [8.598, 9.353, 23.859], [8.6, 5.472, 22.386], [8.565, 1.091, 20.275], [10.35, 6.587, 22.095], [1.598, 1.662, 23.909], [0.955, 1.404, 15.34], [5.175, 5.385, 20.108], [0.156, 10.218, 14.595], [9.109, 3.083, 20.153], [3.349, 8.058, 23.486], [5.099, 1.662, 23.911], [3.374, 0.552, 18.026], [4.312, 8.579, 17.848], [10.349, 1.336, 22.099], [0.785, 0.862, 17.253], [6.768, 6.984, 18.443], [5.1, 6.912, 23.911], [3.603, 7.333, 16.414], [6.848, 9.308, 21.903], [10.348, 4.059, 21.905], [5.603, 4.543, 17.077], [6.784, 4.994, 18.799], [6.78, 0.956, 19.245], [6.85, 8.057, 23.486], [1.867, 0.348, 20.198], [4.902, 9.685, 15.44], [5.095, 4.103, 23.86], [8.596, 4.104, 23.861], [8.948, 4.228, 14.04], [6.849, 1.335, 22.099], [2.973, 3.186, 18.502], [8.602, 6.912, 23.911], [5.099, 0.222, 22.386], [8.761, 7.725, 20.54], [1.513, 5.849, 20.331], [3.349, 4.058, 21.901], [3.552, 9.623, 19.564], [4.439, 0.854, 16.384], [1.598, 0.223, 22.384], [4.766, 7.999, 20.274], [5.099, 5.473, 22.387], [5.098, 9.352, 23.859], [8.598, 0.223, 22.386], [6.849, 4.057, 21.903], [5.637, 7.153, 15.797], [3.426, 6.504, 19.805], [1.597, 9.353, 23.857], [0.001, 3.093, 18.799], [8.435, 5.005, 20.188], [3.349, 9.307, 21.902], [10.349, 2.808, 23.487], [3.229, 4.168, 16.824], [1.598, 5.473, 22.387], [1.598, 6.912, 23.911], [7.375, 2.967, 18.979], [1.895, 3.044, 11.936], [3.138, 9.389, 14.146], [6.516, 8.778, 16.966], [1.542, 3.349, 16.141], [9.823, 0.368, 12.771], [5.645, 0.38, 10.888], [8.329, 1.694, 13.299], [10.393, 8.121, 14.732], [7.05, 2.968, 15.294], [9.506, 2.361, 15.655], [3.037, 5.583, 15.347], [7.247, 9.522, 18.928], [2.433, 6.139, 13.303], [3.488, 4.763, 11.932], [0.81, 1.992, 13.351], [2.094, 8.186, 19.611], [10.133, 4.04, 16.772], [10.31, 6.114, 15.91], [8.788, 8.974, 13.16], [1.698, 8.726, 11.108]]}, "structure_after_r2SCAN": {"cell_angstrom": [10.5, 10.5, 29.0], "elements": "O O Si O O O O O O O Si O O O Si Si O O Si Si O O Si Si O O Si O Si Si O Si Si Si Si Si O Si Si O Si O Si O O O O O Si O O O O O O Si O O O O O O O Si O O Si O O O O O Hf O O Hf O O O O O Hf Hf Hf O Hf O O O O Hf O O O Hf O O Hf Hf O O O O O O O Hf O O O Hf Hf Hf O O O O O O O O Hf O O O Hf Hf Hf O Hf O Hf O O Hf O O O O Hf Hf Hf O O Yb Lu Lu O Lu O O Yb O O O O Yb O O O Yb O O Lu", "tags": "01011101001011010000100101111100011100000000010100001111011111011111100021121221221111222221221111221121121221112112212122112112122221121122122111111111111111111111", "positions_angstrom": [[8.918, 8.432, 8.267], [4.599, 3.064, 15.635], [9.775, 1.052, 7.034], [8.052, 10.213, 10.04], [10.294, 8.624, 10.401], [3.422, 9.867, 9.718], [4.837, 8.443, 7.865], [9.344, 6.696, 12.923], [6.283, 1.078, 8.481], [0.777, 1.049, 6.446], [5.668, 6.826, 14.237], [5.702, 6.305, 5.437], [0.741, 0.423, 11.026], [3.424, 9.869, 12.143], [7.134, 6.383, 6.309], [5.905, 4.097, 15.557], [3.78, 4.45, 5.182], [2.109, 9.531, 5.321], [1.842, 8.138, 6.163], [5.511, 2.351, 7.835], [6.309, 0.885, 17.211], [2.535, 3.349, 7.136], [4.111, 5.93, 5.833], [8.756, 3.431, 10.328], [6.579, 3.515, 7.613], [4.247, 7.468, 13.74], [0.418, 1.408, 9.83], [5.796, 5.185, 14.341], [8.189, 7.802, 12.498], [8.815, 8.744, 9.868], [4.159, 5.885, 7.457], [8.142, 3.76, 7.335], [2.794, 3.078, 8.705], [8.522, 2.876, 14.478], [9.308, 6.89, 16.95], [9.651, 5.112, 12.737], [8.94, 2.442, 6.734], [2.239, 0.499, 6.019], [9.228, 8.556, 6.677], [8.087, 7.658, 5.907], [5.133, 6.892, 8.3], [8.111, 5.044, 6.31], [3.501, 2.99, 5.871], [4.367, 2.756, 8.904], [4.866, 2.257, 6.361], [10.253, 2.733, 10.558], [2.849, 6.98, 5.514], [2.41, 6.876, 10.818], [3.508, 9.333, 8.195], [3.264, 0.193, 7.301], [6.653, 6.576, 7.851], [2.259, 8.384, 7.732], [4.718, 6.326, 9.79], [0.756, 4.949, 12.61], [2.096, 8.392, 15.651], [4.016, 0.363, 11.03], [0.204, 7.961, 6.219], [2.553, 4.427, 9.617], [7.626, 2.26, 10.441], [6.837, 7.377, 13.27], [2.949, 0.982, 14.981], [8.588, 8.156, 16.22], [8.663, 4.085, 8.846], [6.91, 0.85, 9.987], [3.41, 1.821, 11.23], [7.904, 7.808, 10.879], [3.362, 5.635, 10.486], [1.76, 1.964, 9.158], [8.774, 4.579, 11.448], [9.102, 10.183, 6.424], [2.8, 1.732, 5.089], [9.939, 0.973, 8.653], [10.538, 8.373, 23.356], [3.29, 6.134, 17.814], [1.481, 8.147, 13.111], [7.038, 3.126, 23.359], [5.314, 0.656, 20.113], [1.791, 4.419, 23.73], [3.538, 1.65, 21.969], [10.262, 7.326, 18.192], [10.536, 9.625, 21.773], [3.538, 3.124, 23.357], [7.071, 8.277, 20.078], [1.809, 1.876, 18.596], [8.519, 5.473, 17.275], [0.366, 7.738, 19.982], [8.788, 1.98, 23.783], [3.538, 6.901, 21.971], [7.039, 6.9, 21.97], [8.786, 9.669, 23.731], [8.788, 5.788, 22.258], [8.733, 1.335, 20.158], [10.539, 6.903, 21.967], [1.787, 1.978, 23.781], [1.06, 1.555, 15.298], [5.352, 5.709, 19.999], [0.312, 10.363, 14.515], [9.27, 3.325, 20.056], [3.538, 8.374, 23.358], [5.288, 1.978, 23.782], [3.48, 0.697, 17.916], [4.338, 8.59, 17.93], [10.538, 1.652, 21.97], [0.876, 0.99, 17.174], [6.943, 7.222, 18.37], [5.289, 7.228, 23.783], [3.66, 7.479, 16.353], [7.037, 9.624, 21.774], [10.537, 4.375, 21.776], [5.718, 4.726, 17.054], [6.942, 5.22, 18.744], [6.951, 1.186, 19.112], [7.039, 8.373, 23.358], [2.028, 0.647, 20.113], [4.84, 9.728, 15.493], [5.284, 4.419, 23.731], [8.785, 4.42, 23.733], [9.053, 4.364, 14.038], [7.038, 1.651, 21.971], [3.136, 3.332, 18.444], [8.79, 7.228, 23.783], [5.288, 0.538, 22.258], [8.94, 7.985, 20.465], [1.719, 6.169, 20.212], [3.538, 4.374, 21.773], [3.711, 9.896, 19.542], [4.53, 1.005, 16.3], [1.787, 0.539, 22.255], [4.982, 8.327, 20.275], [5.288, 5.789, 22.258], [5.287, 9.668, 23.731], [8.787, 0.539, 22.258], [7.038, 4.373, 21.775], [5.706, 7.29, 15.798], [3.625, 6.865, 19.66], [1.786, 9.669, 23.729], [0.143, 3.313, 18.69], [8.613, 5.254, 20.062], [3.538, 9.623, 21.774], [10.538, 3.124, 23.359], [3.354, 4.336, 16.805], [1.787, 5.789, 22.258], [1.787, 7.228, 23.783], [7.542, 3.202, 18.879], [1.917, 3.15, 11.896], [3.115, 9.531, 14.159], [6.619, 8.898, 16.946], [1.66, 3.474, 16.104], [9.868, 0.538, 12.773], [5.647, 0.394, 10.892], [8.368, 1.821, 13.308], [10.479, 8.29, 14.7], [7.159, 3.146, 15.303], [9.62, 2.499, 15.626], [3.1, 5.72, 15.31], [7.387, 9.758, 18.821], [2.501, 6.247, 13.327], [3.475, 4.856, 11.924], [0.814, 2.148, 13.299], [2.234, 8.508, 19.586], [10.25, 4.24, 16.66], [10.392, 6.323, 15.818], [8.881, 9.123, 13.103], [1.685, 8.782, 11.128]]}, "run_times": ["melt and quench of 2 cells with the learned potential PET-MAD, 64 runs (164 atoms): 2,031 to 5,452 s each on 4 vCPUs (AMD EPYC, Intel Xeon).", "r²SCAN relaxation in VASP, 128 runs (164 atoms): 2,058 to 8,592 s each on 16 vCPUs (AMD EPYC, Intel Xeon).", "HSE06 single point in VASP, 4 runs (164 atoms): 1,301 to 2,022 s each on 16 vCPUs (AMD EPYC, Intel Xeon)."]}